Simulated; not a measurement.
{"formula": "HfMnRuRh", "space_group": "F-43m", "property": "magnetic ground state among collinear orders", "method": {"name": "r²SCAN", "program": "dft", "known_error": "On metals of V to Ni other than oxides and halides in our tests, it told rightly whether a magnet has a net moment or is an antiferromagnet in 82 of 96, made strong magnets' net moments 14% too large on average, and gave moments to 13 of 22 that have no magnetic order. Its competing phases and elements may have used any of our builds. Put on one zero, their energies agreed within 0.13 meV per atom in nine of ten, but about one magnetic run in fifty ended in another state."}, "notes": ["The moments are spins alone, and a site's is that within a sphere whose radius is about 0.4 of its atom's shortest bond.", "The values with spin–orbit coupling rest on a further run, with no atom moved and the spins started along c. All the others leave it out.", "Plain r²SCAN's moments in the antiferromagnetic metals that we tested were about right where the measured ones are large, but 1 to 2 μB too high where those are about 2 μB or less. Plain r²SCAN also gives moments, small or large, to many metals that have no magnetic order."], "caution": "Some of these results are doubtful; see the notes after them.", "values": {"magnetic_order": "antiferromagnetic", "kind_of_order_is_decided_in_this_method": true, "net_moment_μB_per_formula_unit": 0.0, "site_moments_μB": {"Hf": [0.07, -0.07, 0.01, -0.01], "Mn": [3.97, -3.97], "Ru": [0.49, -0.49, 0.22, -0.22], "Rh": [0.44, -0.44, 0.22, -0.22]}, "with_spin_orbit": {"sizes_of_spin_moments_μB": {"Mn": 3.96, "Ru": {"from": 0.21, "to": 0.47}, "Rh": {"from": 0.22, "to": 0.44}}}, "without_it_on_the_same_k_points": {"sizes_of_spin_moments_μB": {"Mn": 3.97, "Ru": {"from": 0.21, "to": 0.48}, "Rh": {"from": 0.22, "to": 0.44}}}, "list_of_orders": [{"order": "the ground state's order (spins opposed in 1/4 of the Mn–Mn pairs at 4.44 Å and half at 6.28 Å)", "energy_meV_per_magnetic_atom": -1.5}, {"order": "parallel spins", "energy_meV_per_magnetic_atom": 0}, {"order": "spins opposed in half of the Mn–Mn pairs at 4.44 Å and all at 6.28 Å", "energy_meV_per_magnetic_atom": 22}, {"order": "spins opposed in 2/3 of the Mn–Mn pairs at 4.44 Å and 1/3 at 6.28 Å", "energy_meV_per_magnetic_atom": 62}]}, "structure": {"cell": {"a": 6.284}, "sites": [["Hf", "4a", 0, 0, 0], ["Mn", "4b", 0.5, 0.5, 0.5], ["Ru", "4c", 0.25, 0.25, 0.25], ["Rh", "4d", 0.75, 0.75, 0.75]], "relaxed_in": "r²SCAN", "starting_structure": "a calculated one from the Alexandria database"}, "ground_state": {"method": "r²SCAN", "program": "dft", "energy_above_hull_meV_per_atom": 49}, "notes_on_the_results": {"notes": ["By their coarse meshes of k-points, the list's energies can be several meV off.", "Spins are opposed in 1/4 of the Mn–Mn pairs at 4.44 Å and in half at 6.28 Å. The spins form (111) layers 3.6 Å apart, two up and two down.", "This is the lowest state found from six collinear starts. The list's distances and energies, per Mn, are from rougher runs with fewer k-points, on the structure relaxed from parallel spins. With the two compared states relaxed and with the full k-points, this state lies 6.7 meV per Mn below parallel spins. The list leaves out further states, from +84 up.", "In its magnetic order, a distortion shifts atoms by up to 0.02 Å, which is averaged out in the structure that is given."]}}